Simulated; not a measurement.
{"material": "A free film of β (C2/m) Ga2O3 with (-201) faces, 6 layers of cations thick, in a 2×1 cell, at its crystal's own lattice, with 1 × (O replaced by 2 F) on each face of the cell", "series": ["A free film of β (C2/m) Ga2O3 with (-201) faces, 6 layers of cations thick, in a 2×1 cell, at its crystal's own lattice, with both faces ended alike. What changes is the ending.", "A free film of β (C2/m) Ga2O3 with (-201) faces, 6 layers of cations thick, in a 2×1 cell, at its crystal's own lattice, with n × (O replaced by 2 F) on each face of the cell. What changes is the number n."], "method": "Plane-wave PAW DFT in VASP 6.6.1, with static nuclei and a 600 eV cutoff, on a neutral periodic film of Ga24O34F4 with 14 Å of vacuum and a dipole correction. It was cut from the crystal's r²SCAN+rVV10 structure (indexed on a cell of 12.246, 3.042 and 5.813 Å at 90.0°, 103.8° and 90.0°), with a face of 6.084 × 7.527 Å at 78.3°. Energies are on a 2×2 k-mesh that is shifted off Γ. Levels are on a 3×2 one with Γ, which can miss a band's edge, and so are HSE06's energies, as differences from r²SCAN+rVV10's. One-shot HSE06 is HSE06's energy and levels on r²SCAN+rVV10's orbitals, without self-consistency. There is no vibrational energy, substrate or electrode. The learned potential PET-MAD, with an electrostatic term of ours, relaxed 429 arrangements of a face on 1 cut of the crystal, with the inside held, and then 31 whole films. With its steps, r²SCAN+rVV10 relaxed 2 structures, and this is the lowest that keeps the phase. The others ended +0.16 eV from it. No larger cell was searched, and no other phase unless the film fell into it. Its cations were cut only as they can be in the face's smallest cell. Every atom was free, with no symmetry. The other functionals' values are single points on that structure and on its crystal's. By our own marks, a film keeps its phase if at most a twentieth of its middle layers' bonds break, as few are new, and as vectors they lie within 0.35 Å of the crystal's on average. A bond that moves by over 1.2 Å counts as broken.", "known_errors": ["We have no measured energy for this sort of ending.", "The crystals' ionisation energies in HSE06, one-shot or self-consistent, against 9 from photoemission on oxides and GaN: 7% off on average (our mark is 10%), and 3 are too large in size; the changes between them are 71% off (mark 50%), and 24 of 27 go the right way. This missed our marks.", "A search with twice the effort, from another seed, found a lower form, by over 0.02 J/m², in 3 of 34 films with an ending or moved ions that keep their phase. The largest gain was 0.09 J/m², or 8% of their mean surface energy.", "The records give the forms so found, but a film with no such start may have missed as much.", "In PBEsol, Quantum ESPRESSO's energies for each area differ from VASP's by 1.1% on average, in 82 of our bare films.", "On average over the 11 of our bare Ga2O3 films that had both, one-shot HSE06 differs from self-consistent HSE06 by 0.3% in the energy for each area, +0.09 eV (+1.2%) in the ionisation energy and +0.02 eV (+0.5%) in the gap."], "thickness_at_the_crystal's_density_nm": 1.41, "r²SCAN+rVV10_phase": "Of the 56 bonds that its middle has as cut, it has broken 0, and it has made 0 new. As vectors they lie 0.07 Å from the crystal's. The coordination there is 4.9. So it keeps its phase.", "energies": {"about": "The film's energy over that of its crystal and the gases, for the area of its two faces, so it's their mean. The cell takes up 4 HF and gives off 2 H2O, as free molecules at 0 K.", "surface_energy_J_per_m2": {"r²SCAN+rVV10": 0.608, "r²SCAN": 0.402, "PBEsol": 0.355, "LDA": 0.465, "one-shot HSE06": 0.308, "spread_as_percent_of_the_main_value": 49}, "the_compound's_usual_phase": "β (C2/m)", "the_film's_energy_over_that_phase's_crystal_and_the_gases_meV_per_cation": {"r²SCAN+rVV10": 141.9, "r²SCAN": 93.9, "PBEsol": 82.9, "LDA": 108.4, "one-shot HSE06": 71.8}, "coverage": "2.23 × (O replaced by 2 F) per nm²", "energy_of_the_change_from_the_bare_film_eV": {"for": "each (O replaced by 2 F)", "r²SCAN+rVV10": -1.911, "r²SCAN": -1.896, "PBEsol": -1.565, "LDA": -1.708, "one-shot HSE06": -1.786, "methods_agree_on_the_sign": "yes"}}, "r²SCAN+rVV10_stress": {"about": "The film's stress beyond its crystal's, as the mean of its two faces. It's positive where a face would shrink, and x is along the cell's first axis.", "surface_stress_N_per_m": {"xx": -1.28, "yy": -0.26, "xy": -0.06}}, "levels_eV": {"the_top's_vacuum_over_the_bottom's": {"r²SCAN+rVV10": 0.0, "r²SCAN": 0.0, "PBEsol": 0.0, "LDA": 0.0}, "about_the_edges": "Against the vacuum beside each face. The film's own edges are its last filled and first empty levels, wherever in the film they lie. The crystal's edges are those of the bulk, placed by the mean potential at the middle layers' cations, so they leave out surface states and confinement.", "the_film's_own_edges": {"r²SCAN+rVV10": {"top": {"ionisation_energy": 9.31, "electron_affinity": 6.31}, "bottom": {"ionisation_energy": 9.31, "electron_affinity": 6.31}, "gap": 3.0}, "one-shot HSE06": {"top": {"ionisation_energy": 10.17, "electron_affinity": 5.99}, "bottom": {"ionisation_energy": 10.17, "electron_affinity": 5.99}, "gap": 4.17}}, "the_crystal's_edges": {"r²SCAN+rVV10": {"top": {"ionisation_energy": 9.56, "electron_affinity": 6.62}, "bottom": {"ionisation_energy": 9.57, "electron_affinity": 6.62}, "gap": 2.94}, "one-shot HSE06": {"top": {"ionisation_energy": 10.41, "electron_affinity": 6.29}, "bottom": {"ionisation_energy": 10.41, "electron_affinity": 6.29}, "gap": 4.12}}, "change_in_the_crystal's_ionisation_energy_from_the_bare_film_as_the_faces'_mean": {"r²SCAN+rVV10": 1.24, "one-shot HSE06": 1.24, "methods_agree_on_the_sign": "yes"}}, "r²SCAN+rVV10_structure": {"about": "Coordinations are Hoppe's effective ones, with their weighted bond lengths. An anion's charge is Bader's, with its hydrogens'. A face's anions are those down to 1.2 Å under its outer layer of cations.", "space_group_within_0.05_A": "P-1", "its_cut_leaves_two_like_faces": true, "the_crystal": {"coordination": 4.9, "bond_A": 1.931, "bader_charge_e": 1.96, "anions": ["8 O on 3 cations at 1.89 Å, -1.30 e", "4 O on 4 cations at 2.01 Å, -1.31 e"]}, "layers_of_cations_from_the_top": {"coordination": [4.6, 4.9, 4.9, 4.9, 4.9, 4.6], "bond_A": [1.906, 1.925, 1.931, 1.931, 1.925, 1.906], "bader_charge_e": [1.97, 1.95, 1.95, 1.95, 1.95, 1.97]}, "each_face's_anions_and_any_foreign_ones_inside": {"top": ["1 F on 1 cation at 1.74 Å, -0.71 e", "1 F on 3 cations at 2.08 Å, -0.77 e", "5 O on 3 cations at 1.88 Å, -1.27 e"], "bottom": ["1 F on 1 cation at 1.74 Å, -0.71 e", "1 F on 3 cations at 2.08 Å, -0.77 e", "5 O on 3 cations at 1.88 Å, -1.27 e"]}, "cell_A": [[6.084, 0.0, 0.0], [1.521, 7.371, 0.0], [0.0, 0.0, 30.8]], "fractional_positions": {"F": "0.2993 0.7924 0.7723; 0.9270 0.2836 0.6857; 0.9694 0.1232 0.3144; 0.5970 0.6144 0.2276", "Ga": "0.3106 0.7392 0.7173; 0.8221 0.7050 0.6884; 0.4810 0.0524 0.6568; 0.6256 0.4115 0.6556; 0.1655 0.4120 0.6555; 0.9871 0.0497 0.6513; 0.3159 0.7386 0.5937; 0.8096 0.7396 0.5920; 0.6989 0.2043 0.5592; 0.1974 0.2047 0.5589; 0.3704 0.5196 0.5015; 0.8680 0.5190 0.5005; 0.0282 0.8878 0.4995; 0.5259 0.8873 0.4985; 0.6987 0.2021 0.4411; 0.1973 0.2025 0.4408; 0.0865 0.6673 0.4080; 0.5803 0.6682 0.4063; 0.9095 0.3570 0.3488; 0.7309 0.9947 0.3445; 0.2709 0.9952 0.3444; 0.4157 0.3543 0.3432; 0.0747 0.7017 0.3116; 0.5862 0.6675 0.2827", "O": "0.1078 0.5976 0.7006; 0.5864 0.6013 0.7002; 0.4282 0.2811 0.6831; 0.7656 0.9488 0.6831; 0.2542 0.9465 0.6827; 0.8608 0.5458 0.6320; 0.7172 0.1906 0.6190; 0.1865 0.1904 0.6189; 0.3705 0.5147 0.6188; 0.5339 0.8603 0.6117; 0.0332 0.8525 0.6100; 0.4769 0.0900 0.5392; 0.9767 0.0894 0.5388; 0.6424 0.4340 0.5354; 0.1385 0.4344 0.5350; 0.3109 0.7586 0.5328; 0.8081 0.7560 0.5323; 0.0881 0.6508 0.4677; 0.5853 0.6482 0.4672; 0.7576 0.9725 0.4650; 0.2538 0.9729 0.4647; 0.9194 0.3174 0.4613; 0.4193 0.3169 0.4608; 0.8631 0.5542 0.3901; 0.3623 0.5465 0.3883; 0.5261 0.8920 0.3812; 0.7097 0.2164 0.3811; 0.1792 0.2161 0.3810; 0.0356 0.8610 0.3680; 0.6425 0.4602 0.3173; 0.1309 0.4578 0.3170; 0.4682 0.1257 0.3169; 0.3103 0.8054 0.2998; 0.7890 0.8091 0.2994"}}, "run_times": ["a crystal's r²SCAN+rVV10 relaxation in VASP, with steps from PET-MAD (10 atoms): 616 s on 16 vCPUs (AMD EPYC).", "a search of the faces with the learned potential PET-MAD, 5 runs (30 to 62 atoms): 102 to 163 s each on 16 vCPUs (AMD EPYC, Intel Xeon).", "a film's r²SCAN+rVV10 relaxation in VASP, with steps from PET-MAD (30 atoms): 1,160 s on 16 vCPUs (Intel Xeon).", "a film's r²SCAN+rVV10 relaxation in VASP, with steps from PET-MAD, 2 runs (62 atoms): 1,156 to 1,245 s each on 32 vCPUs (AMD EPYC, Intel Xeon).", "relaxations with the learned potential PET-MAD (62 atoms): 52 s on 8 vCPUs (AMD EPYC).", "a film's single points in VASP, in r²SCAN+rVV10, r²SCAN, PBEsol and the LDA, with Bader's charges by critic2 (62 atoms): 2,251 s on 32 vCPUs (Intel Xeon).", "a film's one-shot HSE06 single point in VASP, after one in r²SCAN+rVV10 (62 atoms): 1,022 s on 32 vCPUs (Intel Xeon).", "a crystal's single points in VASP, in r²SCAN+rVV10, r²SCAN, PBEsol and the LDA, with Bader's charges by critic2, 2 runs (10 to 20 atoms): 281 to 570 s each on 16 vCPUs (AMD EPYC, Intel Xeon).", "a crystal's one-shot HSE06 single point in VASP, after one in r²SCAN+rVV10, 3 runs (10 to 20 atoms): 211 to 609 s each on 16 vCPUs (AMD EPYC, Intel Xeon).", "a film's single points in VASP, in r²SCAN+rVV10, r²SCAN, PBEsol and the LDA, with Bader's charges by critic2 (30 atoms): 724 s on 16 vCPUs (AMD EPYC).", "a film's one-shot HSE06 single point in VASP, after one in r²SCAN+rVV10 (30 atoms): 759 s on 16 vCPUs (AMD EPYC).", "a crystal's single points in VASP, in r²SCAN+rVV10, r²SCAN, PBEsol and the LDA, with Bader's charges by critic2 (10 atoms): 376 s on 8 vCPUs (Intel Xeon).", "a molecule's r²SCAN+rVV10 relaxation in VASP, and its single points in the other functionals, 2 runs (2 to 3 atoms): 457 to 496 s each on 16 vCPUs (AMD EPYC)."]}